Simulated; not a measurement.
{"property": "core-level binding energies and their shifts (XPS)", "surface": "bare Mo(110)", "species": "HBr (hydrogen bromide), after a reaction on the surface. It is split into Br (bonded to the surface's Mo) and H (bonded to the surface's Mo). Within the adsorbate 1 Br–H bond opened.", "structure_from": "r²SCAN+rVV10 in our DFT code relaxed it, after a search with a learned potential. That search was for the whole adsorbate and met this product on the way, so other products may lie lower, and the barrier to it wasn't calculated. In that functional it lies at -3.37 eV from the clean slab and the free adsorbate.", "series": ["Core levels of the products of the adsorption of the hydrides of Ge, As, Se and Br on bare Mo(110), changing the element", "Core levels of the products of the adsorption of the hydrogen halides on bare Mo(110), changing the halogen", "Core levels of the products of the adsorption of HBr on the close-packed faces of bare metals, changing the metal", "Core levels of the products of the adsorption of HBr on the metals, nitrides and oxides that meet in selective deposition, changing the surface"], "slab": "The slab was cut from the bulk crystal, with 4 atomic layers. The lowest 2 are held at the bulk's places. Here its cell has 64 Mo, Br and H in all, on 1.12 nm², which makes 0.89 of the added species per nm².", "definition": "A binding energy is the energy that takes one electron out of that atom's core shell, with the other electrons relaxed and the nuclei held, as in the main line of an X-ray photoelectron spectrum (XPS). It counts from the Fermi level. For a shift from a gas, the clean face's work function is added. A shift is this line less the other, so that a positive one is a higher binding energy. Its initial-state part is the change in the depth of the shell's Kohn–Sham level without a hole, and its final-state part is the rest, which is negative where the hole is better screened. Satellites, multiplets and vibrations are left out.", "method": "Plane-wave PAW DFT in VASP 6.6.1, in r²SCAN, RPBE and PBEsol, all on that one structure, with a cutoff of 450 eV, real-space projectors, Gaussian smearing of 0.15 eV, a Γ-centred 3×3 mesh, and the Coulomb kernel cut off across the vacuum. The PAW files are Mo_sv, Br_GW and H. Each energy is the difference of two self-consistent total energies, with and without the hole (ΔSCF). The hole is spherical and has no spin, and the rest of the core is frozen. The runs have no spin. The electron goes to the Fermi level. Our own classical correction, for a charge and its mirror image with the calculated dipole, takes out the repulsion of the hole's periodic images. Charges are Bader's, from critic2, and count the hole's own. They're only a rough guide to a shift, since a hole makes its atom's basin swell, and the border between two atoms of one element moves easily. So a species' gain of Bader electrons overstates what the hole draws from the slab, most of all where its atom is bonded to the surface. A bond here is a distance within about 0.4 Å of the sum of two covalent radii.", "scale": "The calculation gives only differences, so each functional is made to match one measured line of each element, which no shift depends on: Br 3d5/2 at 77.36 eV in HBr gas (as given by Beach, 1985); Mo 3d5/2 at 227.9 eV from the Fermi level in molybdenum (as given by the X-Ray Data Booklet).", "known_errors": "Our lab check was on faces of metals, clean and with atoms or small molecules. r²SCAN missed 19 measured shifts of the substrate's own top atoms by 0.07 eV on average, or 20% of their mean size (RPBE by 0.06 eV and PBEsol by 0.06 eV), and by 0.1 at most, and had the right sign in 15 of the 15 of 0.2 eV or more. It missed 34 binding energies by 0.20 eV on average, or 0.05% (RPBE by 0.26 eV and PBEsol by 0.27 eV), and by 0.7 at most. In a change of those from one species or surface to another it missed by 0.29 eV, or 23% of the changes' mean size. That met our own marks. On the molecules by which we chose the PAW files, r²SCAN's shifts differed on average from those of all-electron PySCF, whose whole core relaxes, by 0.08 eV for Br (3%; 4 molecules; 0.01 eV in the final-state part alone) and 0.17 eV for Mo (3%; 4 molecules; 0.04 eV in the final-state part alone). In tests on Al, Cu or Ru, a line moved by 0.02 eV on average and 0.07 at most with the holes twice as far apart, at the same coverage (6 holes, in PBEsol); by 0.01 eV on average and 0.02 at most with a finer k-mesh (6 holes, in PBEsol); by 0.04 eV on average and 0.14 at most with a cutoff of 600 eV and exact projectors (6 holes, in r²SCAN). At the top of a tall species the holes' distance moved one by 0.11 eV. No thicker slab of a metal was tested. No shift of a surface species from a free molecule was checked against measurements, and such a one also has the error of the face's vacuum level. The lines are for this coverage, and include the field of the species in the other cells. In three PBEsol tests outside metals, a quarter of the coverage moved a line by 0.14 to 0.37 eV, or 14 to 27% of the species' change to the vacuum level. A line also depends on its structure: bonds 0.02 Å shorter moved one molecule's Hf 4f by 0.22 eV.", "substrate": {"about": "Its own lines are of a hole in a supercell of 64 atoms of the bulk crystal, at the slab's calculated lattice. The scales' crystals have lattices of their own, so even a pure metal's line can differ a little from the one that sets its scale.", "binding_energy_eV": {"Mo 3d5/2": {"r²SCAN": 227.9, "RPBE": 227.9, "PBEsol": 227.9}}, "clean_face's_work_function_eV": {"r²SCAN": 4.63, "RPBE": 4.45, "PBEsol": 4.74}, "work_function_with_the_species_in_r²SCAN_eV": 4.51}, "lines": [{"line": "Br 3d5/2", "atom": "Br1", "which_is": "Br, bonded to 3 Mo of the surface", "atoms_like_it_with_itself": 1, "bond_lengths_ang": {"surface Mo": [2.66, 2.7, 2.7]}, "height_over_the_clean_face's_outermost_heavy_atom_ang": 2.1, "binding_energy_eV": {"r²SCAN": 69.69, "RPBE": 69.76, "PBEsol": 69.75}, "shifts": [{"from": "free HBr's Br bonded to H", "eV": {"r²SCAN": -3.03, "RPBE": -3.15, "PBEsol": -2.87}, "initial-state_part_in_r²SCAN_eV": 0.93, "final-state_part_in_r²SCAN_eV": -3.96}], "in_r²SCAN": {"bader_charge_without_and_with_the_hole_e": [-0.56, -0.07], "species'_gain_of_bader_electrons_with_the_hole": 0.52, "correction_for_the_hole's_images_already_included_eV": -0.01}}, {"line": "Mo 3d5/2", "atom": "Mo2", "which_is": "surface Mo bonded to 10 Mo, and to Br of the species", "atoms_like_it_with_itself": 3, "bond_lengths_ang": {"Mo": "2.67 to 3.16", "species Br": [2.7]}, "height_over_the_clean_face's_outermost_heavy_atom_ang": 0.0, "binding_energy_eV": {"r²SCAN": 227.72, "RPBE": 227.7, "PBEsol": 227.71}, "shifts": [{"from": "the substrate's own line", "eV": {"r²SCAN": -0.17, "RPBE": -0.19, "PBEsol": -0.18}, "initial-state_part_in_r²SCAN_eV": -0.02, "final-state_part_in_r²SCAN_eV": -0.15}], "in_r²SCAN": {"bader_charge_without_and_with_the_hole_e": [0.08, -0.34], "correction_for_the_hole's_images_already_included_eV": 0.0}}, {"line": "Mo 3d5/2", "atom": "Mo3", "which_is": "surface Mo bonded to H and 10 Mo", "atoms_like_it_with_itself": 3, "bond_lengths_ang": {"H": [2.04], "Mo": "2.67 to 3.15"}, "height_over_the_clean_face's_outermost_heavy_atom_ang": 0.0, "binding_energy_eV": {"r²SCAN": 227.74, "RPBE": 227.72, "PBEsol": 227.72}, "shifts": [{"from": "the substrate's own line", "eV": {"r²SCAN": -0.15, "RPBE": -0.17, "PBEsol": -0.17}, "initial-state_part_in_r²SCAN_eV": -0.01, "final-state_part_in_r²SCAN_eV": -0.14}], "in_r²SCAN": {"bader_charge_without_and_with_the_hole_e": [0.08, -0.35], "correction_for_the_hole's_images_already_included_eV": 0.0}}], "agreement_of_the_functionals": {"shifts_whose_sign_they_agree_on": 3, "shifts_whose_sign_they_disagree_on": 0, "their_mean_span": "0.11 eV, or 10% of the shifts' mean size"}, "clean_face's_top_atoms'_binding_energies_in_r²SCAN_eV": ["Mo bonded to 10 Mo, 0.0 Å deep: 227.71", "Mo bonded to 14 Mo, 2.1 Å deep: 228.03"], "structure": {"about": "In Å, with z along the outward normal. The atoms with lines are numbered, and the rest of the species and the slab's nearest atoms follow.", "cell_ang": [[10.891, 0.0, 0.0], [-3.63, 10.268, 0.0], [0.0, 0.0, 19.0]], "atoms": ["Br1 0.00 0.00 0.00", "Mo2 1.45 0.91 -2.08", "Mo3 5.06 -1.65 -2.08", "H 3.63 -2.57 -0.96", "Mo -1.37 0.97 -2.06", "Mo 0.51 -0.36 -4.23", "Mo 4.14 -2.93 -4.24", "Mo 4.12 0.92 -2.11", "Mo 5.96 -0.36 -4.25", "Mo 2.34 2.21 -4.26", "Mo 7.76 -1.66 -2.12", "Mo -0.38 -1.67 -2.08", "Mo 2.37 -1.67 -2.09", "Mo 6.00 -4.24 -2.11", "Mo 0.52 3.51 -2.12", "Mo 3.23 -0.36 -4.24", "Mo 6.87 -2.93 -4.24", "Mo -0.39 2.20 -4.23", "Mo 3.24 3.48 -2.11", "Mo 6.87 0.90 -2.11", "Mo 3.25 -4.22 -2.08"]}, "run_times": ["the ground state of a slab in VASP, in PBEsol and then RPBE and then r²SCAN (66 atoms): 2,577 s on 16 vCPUs (AMD EPYC).", "a core hole of a slab in VASP, in PBEsol and then RPBE and then r²SCAN, 3 runs (66 atoms): 1,820 to 2,659 s each on 16 vCPUs (AMD EPYC)."]}